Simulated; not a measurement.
{"formula": "VSe2", "space_group": "Fmm2", "property": "band gap and magnetic moments under pressure", "method": {"name": "r²SCAN+rVV10, from cells of slightly less and more volume with the shape and atoms relaxed, at 0 K", "program": "dft", "known_error": "In our tests of r²SCAN on nine mostly stiff crystals without moments, the gap's dE/d ln V was on average 1.0 eV from the measured one and its dE/dP 7 meV per GPa, though a soft crystal's error per GPa can be many times that, and those tests say nothing of a magnet's slopes."}, "notes": ["Its molecules, chains or layers are only weakly bound to one another, so the modulus, and any slope per GPa, is rough.", "The remaining notes are on the crystal's structure and ground state.", "Without a U, the gap in r²SCAN+rVV10 of a compound with moments on an open d shell can be several times too narrow.", "r²SCAN+rVV10 can choose the wrong magnetic order, or give one to a crystal that really has none."], "caution": "Some of these results are doubtful; see the notes after them.", "values": {"gap_slope_with_pressure_meV_per_GPa": -43.9, "gap_slope_with_log_volume_eV": 1.38, "least_direct_gap_slope_with_log_volume_eV": -0.58, "log_moment_slope_with_log_volume": 0.42, "hydrostatic_bulk_modulus_GPa": 31.5}, "measured": ["Measured on VSe2 (1T trigonal, P-3m1): bulk modulus 46.5 GPa (300 K, high-pressure powder x-ray diffraction)."], "structure": {"cell": {"a": 3.343, "b": 12.962, "c": 5.76}, "sites": [["V", "4a", 0, 0, 0], ["Se", "8c", 0, 0.122, 0.3338]], "relaxed_in": "r²SCAN+rVV10", "starting_structure": "a calculated one from the Alexandria database"}, "ground_state": {"method": "r²SCAN+rVV10", "program": "dft", "energy_above_hull_meV_per_atom": 10, "band_gap_eV": 0.37, "magnetic_order": "antiferromagnetic"}, "notes_on_the_results": {"notes": ["With 1% less and more volume (steps of 0.01 in ln V), and the shape and atoms relaxed, in the same magnetic order, the pressure changes by +0.33 and −0.30 GPa, which is a bulk modulus of 31.5 GPa. Each 1% of volume changes a by 0.09%, b by 0.76% and c by 0.15%.", "The r²SCAN+rVV10 gap changes by −15 meV when squeezed and by +13 meV when stretched, so dE/d ln V is 1.38 eV and dE/dP is −43.9 meV per GPa.", "The least direct gap changes by +6 meV when squeezed and by −6 meV when stretched, so its dE/d ln V is −0.58 eV and its dE/dP is 18.5 meV per GPa.", "The integral of the spin density's size, which is 0.51 μB per atom, changes by −0.42% when squeezed and by +0.41% when stretched, so d ln m/d ln V is 0.42.", "In this method a strain lowers the structure's energy, so it is mechanically unstable, and these results are for it with its symmetry kept.", "A slope of under 1 eV in the volume is within the method's error, so even its sign is unsure."]}, "run_times": {"this_property": ["r²SCAN+rVV10 relaxation in a fixed cell, 6 runs (6 atoms, 363 k-points, spin-polarised): from 9 s (1 step) to 16 s (3 steps) on 16 vCPUs (AMD EPYC), summing to 77 s.", "r²SCAN+rVV10 single point with band energies, 3 runs (6 atoms, 363 k-points, bands at 53 k-points, spin-polarised): 10 to 12 s each on 16 vCPUs (AMD EPYC), summing to 32 s.", "Together these used 29 vCPU-minutes."]}}